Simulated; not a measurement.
{"formula": "Sr2N", "space_group": "R-3m", "property": "barrier to an atom's migration", "of": {"atom": "Sr", "mechanism": "vacancy", "path": "the easiest"}, "method": {"name": "r²SCAN+rVV10 in a supercell, on paths from nudged elastic bands in the learned potential PET-MAD", "program": "The DFT code, with UPET 0.3.1 and ASE 3.30 for the paths", "known_error": "For vacancies in eight pure metals in our tests, plain r²SCAN missed measured barriers by 0.12 eV on average."}, "notes": ["The barrier is the least energy, above the lowest form of one isolated vacancy, at which the hops that were found join into an endless path. The energy to make the vacancy, its binding to other defects, and zero-point motion are left out.", "The supercell has 48 atoms and repeats every 11.2 Å, with the crystal's lattice held. The vacancy is neutral, since the crystal is a metal.", "The potential's own figures and the size corrections come from structures that the learned potential PET-MAD relaxed and DFT didn't. The potential was trained on r²SCAN.", "Each energy has its own size correction, for the strain between the defect and its periodic copies, which the potential finds in a cell of 192 atoms.", "The search follows a limited number of forms and hops, and can miss a lower path.", "Fixed settings of the search for hops, unless a run says otherwise: BFGS relaxes the defect's forms to 0.015 eV/Å or for 150 steps, whichever comes first. Each hop is first relaxed halfway along, in up to 5 of the roomiest ways past the atoms in between. Only hops that may bear on a barrier, and a few more, get a band, by one of those ways. Another way gets one only if its middle lies below that band's top, so a lower way can be missed. A band starts with 5 to 9 images between its ends, and has springs of 1 eV/Å² and the improved tangent. FIRE moves it to 0.3 eV/Å or for 25 steps, and then, with its top image climbing and looser limits for the others, to 0.04 eV/Å or for 80 steps. A band that passes a resting place is split there. A top image that hasn't settled is then moved on its own, by BFGS. A hop is given up if its ends relax to other places, if over 0.12 eV/Å is left on its top image, or if an atom jumps over 2.2 Å between images. In a larger cell BFGS relaxes each form and saddle to 0.01 eV/Å or for 110 steps, with a saddle kept from moving along its unstable mode, or along its band if none is found. It counts as lost there if its fastest atom's distance to one of its 4 nearest neighbours changes by over 0.3 Å. Any band still running 120 minutes into the search is stopped, and so is any relaxation at 180 minutes.", "Fixed settings of the denser bands in PET-MAD: up to 12 hops that still have no saddle, and may decide the easiest path or the barrier that was asked for, get such bands from two starts, and keep the lower. Those have 7 to 35 images between their ends, whatever number the run has set, and springs of 5 eV/Å². FIRE moves them whole for up to 250 steps, and only then do their top images climb, by BFGS. They are given up 220 minutes into the search, and in this potential the search's other two limits on time are 180 minutes longer than usual.", "Fixed settings of DFT's correction of a hop: it takes up to 10 quasi-Newton steps, which start from the potential's force constants and move no atom over 0.2 Å. They end once the next is predicted to change the energy by under 0.02 eV, or 0.06 after the last that is allowed, and that change is added. A saddle whose first forces reach 0.15 eV/Å (rms) is also tested by a step off it, if any step is left."], "values": {"barrier_eV": 0.78, "path_crosses_the_crystal": "in the ab plane", "hops_calculated_in_DFT": [{"between": "two Sr sites", "length_Å": 3.82, "direction": "along a", "saddle_above_the_lowest_form_eV": 0.78}, {"between": "two Sr sites", "length_Å": 3.51, "saddle_above_the_lowest_form_eV": 0.92}], "neighbours_of_the_moving_atom": {"at_the_limiting_saddle": "1 N at 2.32 Å, 2 more N at 3.01 Å and 2 Sr at 3.08 to 3.18 Å", "nearest_other_atom_there": "Sr at 3.64 Å", "nearest_N_there_had_they_not_moved": "2.06 Å", "nearest_N_when_it_is_on_its_lattice_site": "3 at 2.59 Å"}, "size_correction_in_the_barrier_eV": -0.07, "by_the_learned_potential_alone": {"barrier_eV": 0.84, "energies_along_the_limiting_hop_without_size_correction_eV": [0.0, 0.21, 0.56, 0.83, 0.91, 0.82, 0.56, 0.2, 0.0], "limiting_hop_bows_by_Å": 0.4}}, "structure": {"cell": {"a": 3.818, "c": 20.894}, "sites": [["Sr", "6c", 0, 0, 0.2681], ["N", "3a", 0, 0, 0]], "relaxed_in": "r²SCAN+rVV10", "starting_structure": "a calculated one from the Materials Project"}, "ground_state": {"method": "r²SCAN+rVV10", "program": "dft", "energy_above_hull_meV_per_atom": 0, "magnetic_order": "none"}, "notes_on_the_results": {"notes": ["For the vacancy, DFT's energy is that of a structure which the potential relaxed and DFT didn't, since DFT's forces on it were already small.", "On the potential's vacancy and saddle, r²SCAN+rVV10 found forces of 0.05 eV/Å (rms). Relaxing the saddle in r²SCAN+rVV10 moved atoms by up to 0.10 Å. That took 1 step for the saddle.", "Of 5 candidate hops, the potential has a finished band for 3. With no correction for the cell's size, it has the limiting hop's top at 0.91 eV. The lowest hop that this calculation left to the potential is one of 4.78 Å, with its top at 2.36 eV. Those with no finished band include one of 5.18 Å, whose roughly relaxed middle lies at 3.78 eV.", "Joining hops into one network in all three directions takes 2.23 eV, by a calculation that rests partly on structures which only the potential relaxed.", "In the supercell the potential has 0.91 eV for the saddle that limits its own easiest path, and on the same structures, with no atom moved, a second potential, PET-OMat, has 0.89 eV."]}, "run_times": {"this_property": ["The learned potential PET-MAD, relaxations and nudged elastic bands for a vacancy's hops, then single points of the smaller cell in PET-OMat (47 atoms, at least 3 paths, minima and saddles relaxed again with 191 atoms): 2.0 min on 16 vCPUs (AMD EPYC).", "The learned potential PET-MAD, finite-difference Hessian to precondition DFT's steps, 3 runs (47 atoms): 30 to 44 s each on 4 vCPUs (AMD EPYC), summing to 1.8 min.", "r²SCAN+rVV10 single point, 2 runs (47 atoms, 50 k-points): 54 to 99 s each on 16 vCPUs (AMD EPYC).", "r²SCAN+rVV10 single point, 3 runs (47 atoms, 50 k-points): 66 to 80 s each on 16 vCPUs (AMD EPYC), summing to 3.6 min.", "Together these used 2.3 vCPU-hours."]}}